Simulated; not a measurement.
{"material": "amorphous Sn₆₉Zn₃₁ oxide", "nominal_atomic_percent": {"O": 62.83, "Sn": 25.65, "Zn": 11.52}, "how_its_cells_were_made": "The learned potential PET-MAD-S 1.6 cooled 6 melts of about 101 atoms (starting temperature 3400 to 3800 K) at 75 to 83 K/ps, with its pressure corrected to DFT's, to 45% of their starting temperature, and then to 300 K in a few ps. VASP, in r²SCAN+rVV10 without spin, then relaxed each glass's atoms and volume at 0 K. Springs kept the hot anions from pairing. So fast a quench leaves more disorder than a real glass has, and the composition may really crystallise or unmix.", "cells": 6, "density": {"method": "The volume that VASP's r²SCAN+rVV10 gave after the learned potential's quench.", "known_error": "It was 4% from the measured density (root mean square) in 45 oxide glasses and dense films.", "g_per_cm3": 6.31}, "thermal_conductivity": {"method": "Calculated by the harmonic theory of Allen and Feldman, in r²SCAN+rVV10 without spin, by our plane-wave PAW DFT code. That relaxed each cell's atoms again at its volume, to 0.003 eV/Å, and found its force constants by perturbation theory, at 500 eV and Γ. They were interpolated to 4×4×4 wavevectors, with the long-ranged forces of the Born charges. A mode's diffusivity sums its couplings to the others by the heat flux, and we gave that sum's delta function a Gaussian's standard deviation of 1 to 1.1 meV, which is four spacings of the lower half of the modes. The modes have Bose–Einstein statistics, and the structure is frozen at every temperature. Anharmonicity, the long free paths of sound waves, any electrons' heat and a film's interfaces are left out.", "known_error": "It usually reads low, and it failed its check on films. For about 55 bulk oxide glasses at room temperature, it gave a median 0.8 of the measured value, and 0.65 to 1.1 for eight in ten. About a quarter of those were measured as diffusivities, which we multiplied by our own heat capacities. For 19 oxide and nitride films the median was 0.8 too, but that range was 0.5 to 1.6, and it predicted the changes between one laboratory's films no better than assuming none. In–Zn and In–Ga–Zn oxides read 0.45 to 0.75, and no oxide of Hf or Zr could be checked. Other temperatures are nearly unchecked, and the cold values can be much lower still, as Si₃N₄'s was at 100 K.", "numerical_tests": "In tests on three to fourteen oxide cells each, other k-points, a higher cutoff or HSE06 moved the value at 300 K by under 2%. Twice the atoms moved Al₂O₃'s by 2%, and SiO₂'s by −1 ± 8%. VASP's force constants, with our own sum, agreed within 3% in two cells.", "at_300_k_w_per_m_k": 0.803, "its_standard_error_over_the_cells": 0.02, "by_cell_at_300_k_w_per_m_k": {"1": 0.83, "2": 0.801, "3": 0.793, "4": 0.754, "5": 0.774, "6": 0.867}, "thermal_diffusivity_at_300_k_mm2_per_s": 0.321, "by_temperature_w_per_m_k": {"100 K": 0.441, "150 K": 0.585, "200 K": 0.685, "250 K": 0.755, "300 K": 0.803, "400 K": 0.863, "500 K": 0.896, "600 K": 0.916}}, "minimum_thermal_conductivity": {"method": "Cahill and Pohl's formula, for comparison, with the speeds of sound from Voigt's averages of VASP's r²SCAN+rVV10 elastic constants. For those a learned potential proposed how the ions follow a strain.", "known_error": "For about 75 oxides and nitrides, the value at 300 K was a median 1.0 times the measured one, and 0.7 to 1.6 for eight in ten. Such cells' Young's moduli average about a fifth under the measured ones, so the speeds are probably a tenth low.", "longitudinal_and_transverse_speeds_km_per_s": [5.21, 2.66], "at_300_k_w_per_m_k": 0.96, "at_high_temperature_w_per_m_k": 1.1}, "thermodynamics": {"method": "Our harmonic sums over the same r²SCAN+rVV10 modes of our DFT code, at constant volume.", "known_error": "They weren't checked against measurements. They leave out anharmonicity, expansion, the glass transition and the configurational entropy.", "heat_capacity_j_per_g_k": {"100 K": 0.172, "150 K": 0.253, "200 K": 0.316, "250 K": 0.363, "300 K": 0.397, "400 K": 0.441, "500 K": 0.466, "600 K": 0.481}, "vibrational_entropy_at_300_k_j_per_k_and_mole_of_atoms": 20.6, "zero_point_energy_mev_per_atom": 66.2}, "vibrations": {"method": "Our sums over the same harmonic r²SCAN+rVV10 modes and Allen–Feldman diffusivities of our DFT code, with the cells pooled. A participation ratio is 1 where all atoms share a mode's energy equally.", "known_error": "They weren't checked against measurements. In four cells of various glasses, VASP's wavenumbers agreed within about 5 cm⁻¹ (root mean square). So small a cell describes the lowest band poorly, and overstates a localised mode's participation ratio.", "columns": ["per cent of the modes", "their mean diffusivity in mm²/s", "per cent of the conductivity at 300 K", "their mean participation ratio at Γ", "per cent of the infrared intensity at Γ, by the Born charges of every cell"], "by_wavenumber_per_cm": {"0 to 50": [1.5, 0.961, 5.7, 0.19, 0.1], "50 to 100": [8.1, 0.475, 15.6, 0.26, 1.1], "100 to 150": [11.0, 0.417, 18.2, 0.33, 2.0], "150 to 200": [9.9, 0.393, 14.9, 0.39, 4.0], "200 to 250": [9.3, 0.329, 11.3, 0.4, 6.2], "250 to 300": [8.2, 0.262, 7.6, 0.4, 8.2], "300 to 350": [6.1, 0.207, 4.2, 0.32, 8.4], "350 to 400": [5.1, 0.181, 2.9, 0.24, 8.6], "400 to 450": [5.7, 0.208, 3.5, 0.24, 13.1], "450 to 500": [6.5, 0.264, 4.6, 0.27, 13.4], "500 to 550": [6.3, 0.251, 3.9, 0.25, 10.8], "550 to 600": [5.5, 0.23, 2.9, 0.23, 7.9], "600 to 650": [5.2, 0.213, 2.3, 0.19, 6.7], "650 to 700": [4.8, 0.173, 1.5, 0.17, 4.1], "700 to 750": [4.0, 0.134, 0.9, 0.13, 3.4], "750 to 800": [2.2, 0.051, 0.2, 0.06, 1.4], "800 to 850": [0.6, 0.027, 0.0, 0.03, 0.5], "850 to 900": [0.1, 0.008, 0.0, 0.02, 0.1]}}, "dielectric_response": {"method": "Perturbation theory in r²SCAN+rVV10 by our DFT code, on a shifted 2×2×2 mesh, with the ions' part from the harmonic modes at Γ. One soft mode can dominate that part in a cell, so these are medians over every cell.", "known_error": "These weren't themselves checked against measurements. In 356 oxide cells both constants were a median 2% above those of a method in VASP, whose static constant erred by about 25% against measured oxides. That one was 1.6 to 1.8 times too high for five of nine films with much La or Zr, and only 0.4 to 0.6 of the four highest measured constants, those of Nb₂O₅, SrTa₂O₆, LaLuO₃ and a bismuth borate.", "electronic_dielectric_constant": 4.24, "static_dielectric_constant": 14.0, "mean_born_charges_e": {"O": -2.06, "Sn": 4.06, "Zn": 2.2}}, "run_times": ["r²SCAN+rVV10 relaxation, perturbation theory with a field and Allen–Feldman sums in our DFT code, 6 runs (100 to 102 atoms): 596 to 747 s each on 16 vCPUs (AMD EPYC)."]}